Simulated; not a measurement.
{"formula": "BaMo2TeO9", "space_group": "P2_1", "property": "Seebeck coefficient against doping and temperature", "of": {"carriers": "holes"}, "method": {"name": "Boltzmann equation at a constant relaxation time, on HSE06's bands with spin–orbit coupling, as our own script fitted them to its levels and r²SCAN's", "program": "The DFT code and BoltzTraP2 26.3.1", "known_error": "In our only tests with gaps over 1 eV in r²SCAN, on three oxides and TiCoSb, whose gaps reach 2.2 eV, it fell short of all 14 measured coefficients, typically by a third."}, "notes": ["BoltzTraP2 interpolated the bands from 111 k-points that symmetry leaves distinct, and misses further points near the edges by about 2 meV.", "Each mass is that of one parabolic band with as many holes and the same conductivity or Seebeck coefficient.", "The values without an axis are for grains of all orientations side by side. In so low a symmetry the axes are the conductivity's principal ones, which are found anew at each doping and temperature.", "While one sign of carrier conducts, the coefficient depends on how the relaxation time changes with energy, and not on its length. The second set of values has scattering in proportion to the density of states, which in doped crystals missed measurements by more, nearly always falling short, and sometimes had the wrong sign.", "Doping only moves the Fermi level in the static crystal's bands, which is crude at 10²¹ per cm³. Phonon drag and polarons are left out, and whether the crystal can be so doped or so heated isn't calculated.", "The remaining notes are on the crystal's structure and ground state.", "In a wide-gap oxide of Ti, V, Nb, Ta, Mo or W, the gap in r²SCAN is typically 0 to 15% below the measured edge of absorption, by our tests."], "caution": "Some of these results are doubtful; see the notes after them.", "structure": {"cell": {"a": 5.566, "b": 7.488, "c": 8.852, "beta": 90.74}, "sites": [["Ba", "2a", 0.2221, 0, 0.4333], ["Mo", "2a", 0.2759, 0.5273, 0.2719], ["Mo", "2a", 0.2893, 0.7065, 0.8254], ["Te", "2a", 0.1168, 0.2682, 0.9227], ["O", "2a", 0.0029, 0.1492, 0.6947], ["O", "2a", 0.0393, 0.4864, 0.8312], ["O", "2a", 0.0484, 0.3492, 0.1289], ["O", "2a", 0.2103, 0.6868, 0.0578], ["O", "2a", 0.211, 0.7237, 0.6343], ["O", "2a", 0.2737, 0.3727, 0.4183], ["O", "2a", 0.4716, 0.9081, 0.8566], ["O", "2a", 0.4844, 0.0495, 0.171], ["O", "2a", 0.4823, 0.6845, 0.3363]], "relaxed_in": "r²SCAN", "starting_structure": "a measured one from the Crystallography Open Database"}, "values": {"net_doping_per_cm3": [1e+18, 1e+19, 1e+20, 1e+21], "seebeck_coefficient_microvolt_per_K": {"300 K": [716, 518, 320, 123], "600 K": [768, 569, 370, 171], "900 K": [797, 598, 400, 201]}, "seebeck_coefficient_with_scattering_by_density_of_states_microvolt_per_K": {"300 K": [679, 481, 286, 107], "600 K": [752, 554, 356, 162], "900 K": [795, 596, 398, 203]}, "seebeck_coefficient_by_axis_microvolt_per_K": {"best conducting": {"300 K": [730, 531, 333, 135], "600 K": [775, 576, 378, 177], "900 K": [801, 602, 404, 204]}, "second": {"300 K": [713, 514, 316, 117], "600 K": [763, 564, 366, 166], "900 K": [792, 594, 396, 197]}, "third": {"300 K": [662, 464, 265, 66], "600 K": [738, 540, 342, 154], "900 K": [792, 594, 396, 206]}}, "conductivity_over_relaxation_time_1e18_per_ohm_m_s": {"300 K": [0.0047, 0.047, 0.47, 4.1], "600 K": [0.0033, 0.033, 0.33, 2.9], "900 K": [0.0025, 0.025, 0.25, 2.3]}, "conductivity_over_relaxation_time_by_axis_1e18_per_ohm_m_s": {"best conducting": {"300 K": [0.007, 0.07, 0.69, 6.4], "600 K": [0.0053, 0.053, 0.53, 4.8], "900 K": [0.0042, 0.042, 0.41, 3.8]}, "second": {"300 K": [0.006, 0.06, 0.59, 5.0], "600 K": [0.004, 0.04, 0.4, 3.5], "900 K": [0.003, 0.03, 0.3, 2.7]}, "third": {"300 K": [0.0013, 0.013, 0.12, 0.72], "600 K": [0.00062, 0.0062, 0.06, 0.47], "900 K": [0.00044, 0.0044, 0.043, 0.38]}}, "fermi_level_below_the_valence_band_top_eV": {"300 K": [-0.16, -0.1, -0.04, 0.04], "600 K": [-0.37, -0.25, -0.13, 0.0], "900 K": [-0.6, -0.42, -0.24, -0.05]}, "conductivity_mass_in_electron_masses": {"300 K": [5.9, 5.9, 6.0, 7.0], "600 K": [8.5, 8.5, 8.6, 9.6], "900 K": [11, 11, 11, 12]}, "seebeck_mass_in_electron_masses": {"300 K": [5.6, 5.6, 5.5, 4.7], "600 K": [4.2, 4.2, 4.1, 3.7], "900 K": [3.5, 3.5, 3.5, 3.2]}, "highest_power_factor_over_relaxation_time_1e10_W_per_m_K2_s": {"300 K": 7.3, "600 K": 8.7, "900 K": 9.3}, "doping_at_that_power_factor_per_cm3": {"300 K": 5e+20, "600 K": 8e+20, "900 K": 1e+21}, "seebeck_coefficient_at_that_power_factor_microvolt_per_K": {"300 K": 186, "600 K": 191, "900 K": 201}, "gap_of_these_bands_eV": 4.07}, "ground_state": {"method": "r²SCAN", "program": "dft", "energy_above_hull_meV_per_atom": 4, "magnetic_order": "none"}, "notes_on_the_results": {"notes": ["The holes are so heavy that they may hop rather than move in bands, which the calculation assumes.", "The bands are r²SCAN's, corrected by a fit to HSE06's own levels at 48 k-points. Near the edges the fit misses a point that is left out of it by about 14 meV, on average.", "The bands have a gap of 4.07 eV, against a gap of 3.13 eV in r²SCAN with spin–orbit coupling.", "Within 0.3 eV of their top, the valence bands have maxima at a point near k = (0.31, 0, −0.1) (2 valleys), at the zone-boundary point k = (0.5, 0.5, −0.5) (one valley, in one spin–orbit branch, 0.13 eV lower), at the zone-boundary point k = (0, 0, 0.5) (one valley, 0.17 eV lower), at Γ (one valley, in one spin–orbit branch, 0.19 eV lower) and further off at other points. Here k is in the reciprocal axes of the conventional cell. Near the valence band's top the fit misses one of HSE06's own levels by 48 meV, so a valley there may be only the fit's, and the holes' masses and coefficients may be well off. Valleys with a barrier of under 15 meV between them count as one. Where the coupling parts the spins, a valley that is named for a point may lie beside it.", "The highest power factor is sought among the dopings of 10¹⁷ to 10²¹ per cm³ that give the coefficient the carriers' own sign, and leave the Fermi level within 0.5 eV of the gap. At 900 K it is still rising at one of those limits."]}, "run_times": {"this_property": ["r²SCAN+SOC single point with band energies, 5 runs (26 atoms, 24 k-points): from 22 s (bands at 6 k-points) to 66 s (bands at 48 k-points) on 16 vCPUs (AMD EPYC), summing to 4.2 min.", "Gaussian-process model of a hybrid's correction to the bands, 4 runs: 1 to 5 s each on 4 vCPUs, summing to 11 s.", "HSE06+SOC single point with band energies, 6 runs (26 atoms, 12 k-points, light settings): from 1.8 min (bands at 6 k-points) to 2.8 min (bands at 9 k-points) on 32 vCPUs (AMD EPYC), summing to 13 min.", "BoltzTraP2, band interpolation and Boltzmann transport (26 atoms, 50 bands, 111 irreducible k-points): 12 s on 4 vCPUs (AMD EPYC).", "BoltzTraP2, band interpolation and search for valleys (26 atoms, 50 bands, 111 irreducible k-points): 3 s on 4 vCPUs (AMD EPYC).", "Together these used 8.3 vCPU-hours."]}}